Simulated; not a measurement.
{"formula": "C13H12O5", "space_group": "P2_1", "property": "Bader charges", "method": {"name": "r²SCAN+rVV10, with Bader's analysis of the density", "program": "our DFT code", "known_error": "In our tests on over 100 crystals, our DFT code's and VASP's mean charges of an element differed by 0.01 e in the median, and by about 0.3 e at most, in perchlorates, where our DFT code's match a calculation with all the electrons."}, "notes": ["Sites are numbered by element in the order of the structure's list, and are given only where an element's atoms differ by 0.05 e or more.", "A Bader charge is not an oxidation state: in a salt it's usually smaller, and in an alloy it also counts how the atoms share the space.", "Our own script averages the atoms' charges, and gives any maximum of the density on a bond between two like atoms of a non-metal or metalloid to those atoms.", "The remaining notes are on the crystal's structure and ground state.", "In a crystal of molecules, the gap in r²SCAN+rVV10 was typically 35 to 45% narrower than by G₀W₀ in our tests."], "values": {"mean_charges_e": {"C": 0.38, "H": 0.08, "O": -1.19}, "charges_of_unlike_sites_e": {"C1": 0.03, "C2": 0.0, "C3": 0.43, "C4": 0.03, "C5": -0.01, "C6": -0.03, "C7": 0.38, "C8": 1.68, "C9": 0.44, "C10": 1.69, "C11": -0.03, "C12": -0.04, "C13": 0.42, "H1": 0.12, "H2": 0.08, "H3": 0.07, "H4": 0.06, "H5": 0.07, "H6": 0.08, "H7": 0.07, "H8": 0.13, "H9": 0.1, "H10": 0.07, "H11": 0.06, "H12": 0.05, "O1": -1.16, "O2": -1.16, "O3": -1.15, "O4": -1.23, "O5": -1.23}, "mean_basin_volumes_Å3": {"C": 9.3, "H": 6.3, "O": 15.6}}, "structure": {"cell": {"a": 6.799, "b": 7.984, "c": 10.517, "beta": 102.34}, "sites": [["C", "2a", 0.0229, 0.0048, 0.3151], ["C", "2a", 0.0715, 0.7804, 0.0265], ["C", "2a", 0.0934, 0.8634, 0.1441], ["C", "2a", 0.0771, 0.6024, 0.5955], ["C", "2a", 0.0681, 0.422, 0.8048], ["C", "2a", 0.1251, 0.2583, 0.0427], ["C", "2a", 0.1833, 0.0126, 0.7626], ["C", "2a", 0.2042, 0.7397, 0.6742], ["C", "2a", 0.2249, 0.9915, 0.326], ["C", "2a", 0.2127, 0.5, 0.5276], ["C", "2a", 0.2649, 0.3955, 0.875], ["C", "2a", 0.2901, 0.3141, 0.9939], ["C", "2a", 0.3768, 0.5086, 0.3524], ["H", "2a", 0.0374, 0.1634, 0.4789], ["H", "2a", 0.073, 0.0534, 0.8171], ["H", "2a", 0.2, 0.7356, 0.9905], ["H", "2a", 0.152, 0.1971, 0.1366], ["H", "2a", 0.3212, 0.9719, 0.8281], ["H", "2a", 0.2145, 0.1128, 0.6996], ["H", "2a", 0.2903, 0.4066, 0.2987], ["H", "2a", 0.3509, 0.0416, 0.3955], ["H", "2a", 0.3931, 0.4372, 0.8375], ["H", "2a", 0.4112, 0.6045, 0.2873], ["H", "2a", 0.4398, 0.2915, 0.0518], ["H", "2a", 0.4865, 0.9575, 0.5871], ["O", "2a", 0.0919, 0.8745, 0.682], ["O", "2a", 0.2725, 0.9045, 0.2249], ["O", "2a", 0.2579, 0.5914, 0.4316], ["O", "2a", 0.2731, 0.3596, 0.5557], ["O", "2a", 0.38, 0.724, 0.726]], "relaxed_in": "r²SCAN+rVV10", "starting_structure": "a measured one from the Crystallography Open Database"}, "ground_state": {"method": "r²SCAN+rVV10", "program": "our DFT code", "energy_above_hull_meV_per_atom": 240, "magnetic_order": "none"}, "notes_on_the_results": {"notes": ["The remaining notes are on the crystal's structure and ground state.", "Its volume ends 6% smaller than in the measured structure from which it began. The calculation leaves out thermal and zero-point expansion."]}, "run_times": {"this_property": ["Our DFT code, r²SCAN+rVV10 single point with Bader charges (60 atoms, 72 k-points): 38 s on 16 vCPUs (Intel Xeon)."]}}